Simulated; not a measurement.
{"formula": "Na2CoSi4O10", "space_group": "P-1", "property": "orbital make-up of the electronic states", "method": {"name": "r²SCAN+U (U = 2.3 eV on Co), with Löwdin's projections of the states", "program": "our DFT code", "known_error": "In our tests on eleven compounds of Cr to Ni, VASP's U, which acts on other orbitals than our DFT code's, gave the d states 1 to 9 points more of the valence edge, in one made the lowest empty state another band's, and moved the d states' centre up by up to 0.4 eV and the anion's p down by up to 0.6 in the five where those were compared, while another choice of orbitals often changes a share by 10 to 60% of itself."}, "notes": ["Our DFT code projects the states on free atoms' orbitals, made orthogonal by Löwdin's method, and our own script averages over energy, so counts and shares are approximate.", "A shell's centre is the mean energy of the middle 80% of its filled states, over all its element's atoms, and its marks are the means around their 10% and 90% points. Its count includes its share of the bonds, so a formally empty shell has one too.", "What a shell has below the lowest energy that is counted, as in the 2s bands of N, O and F, is left out, so its count can be short.", "Energies are from the valence-band top, and states are counted down to −12 eV. A shell may have gaps between its marks, so its centre is a mean and needn't be a level. Weight in a distant band can pull a mark far out, and the centre too.", "The U lowers the filled states of the shell that it acts on and raises the empty ones, so these figures depend on its size.", "The shares of the highest filled and the lowest empty state are means over any states that are degenerate with them. Those within 0.3 eV can differ, since a flatter band nearby can outweigh that state.", "The rest of the states lies in shells that aren't named, such as most elements' outer s, or in no orbital, as between the atoms. At the lowest empty state it is so large that the named shells are a poor description. Most metals' empty p shells aren't projected on, so their neighbours' counts and shares take in part of that weight.", "The remaining notes are on the crystal's structure and ground state.", "In our tests on oxides, the gap in r²SCAN with a U missed measured ones by 0.5 eV on average, and was about as often too wide as too narrow.", "r²SCAN+U can choose the wrong magnetic order, or give one to a crystal that really has none."], "caution": "The crystal's structure or ground state is in some doubt; see the notes after the results.", "values": {"filled_shells": {"Co 3d": {"electrons_per_atom": 7.2, "centre_eV": -2.3, "lower_mark_eV": -4.9, "upper_mark_eV": -0.1}, "Si 3p": {"electrons_per_atom": 0.9, "centre_eV": -5.91, "lower_mark_eV": -8.6, "upper_mark_eV": -2.8}, "O 2p": {"electrons_per_atom": 5.2, "centre_eV": -4.01, "lower_mark_eV": -7.7, "upper_mark_eV": -1.7}}, "shares_within_0.3_eV_of_the_valence_band_top_percent": {"Co 3d": 76, "O 2p": 21, "Si 3p": 1, "the rest": 2}, "shares_within_0.3_eV_of_the_conduction_band_bottom_percent": {"Co 3d": 88, "O 2p": 4, "Si 3p": 1, "the rest": 7}, "shares_of_the_highest_filled_state_percent": {"Co 3d": 78, "O 2p": 20, "Si 3p": 1, "the rest": 2}, "shares_of_the_lowest_empty_state_percent": {"Co 3d": 22, "Si 3p": 2, "O 2p": 2, "the rest": 74}, "other_spins_edge_below_the_valence_band_top_eV": 0.28, "other_spins_edge_above_the_conduction_band_bottom_eV": 0.05, "top_and_bottom_have_opposite_spins": false}, "structure": {"cell": {"a": 6.948, "b": 7.682, "c": 9.789, "alpha": 101.34, "beta": 102.72, "gamma": 115.47}, "sites": [["Na", "2i", 0.1602, 0.258, 0.478], ["Na", "2i", 0.2366, 0.7742, 0.9213], ["Co", "2i", 0.2554, 0.1919, 0.0788], ["Si", "2i", 0.1087, 0.8638, 0.2404], ["Si", "2i", 0.262, 0.5637, 0.305], ["Si", "2i", 0.3098, 0.1192, 0.7464], ["Si", "2i", 0.4066, 0.7864, 0.6391], ["O", "2i", 0.0675, 0.8937, 0.0823], ["O", "2i", 0.0741, 0.125, 0.6822], ["O", "2i", 0.0963, 0.6445, 0.2296], ["O", "2i", 0.1549, 0.3265, 0.2268], ["O", "2i", 0.2475, 0.895, 0.6378], ["O", "2i", 0.2854, 0.5996, 0.4808], ["O", "2i", 0.3503, 0.046, 0.3647], ["O", "2i", 0.3869, 0.1427, 0.9162], ["O", "2i", 0.4346, 0.7091, 0.7758], ["O", "2i", 0.4844, 0.2949, 0.6959]], "relaxed_in": "r²SCAN+U (U = 2.3 eV on Co)", "starting_structure": "a calculated one from the Materials Project"}, "ground_state": {"method": "r²SCAN+U", "program": "our DFT code", "energy_above_hull_meV_per_atom": 0, "magnetic_order": "ferromagnetic", "kind_of_order_is_decided_in_this_method": false}, "notes_on_the_results": {"notes": ["The remaining notes are on the crystal's structure and ground state.", "The magnetic order is undecided, since the lowest states are too close to rank with confidence.", "The electrons with a U may settle in several states, and this is the lowest that a search found in this cell."]}, "run_times": {"this_property": ["Our DFT code, r²SCAN+U single point with density of states (34 atoms, 60 k-points, 540-point k-mesh for the density of states, spin-polarised): 6.2 min on 16 vCPUs (AMD EPYC)."]}}